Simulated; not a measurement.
{"formula": "C12H10FN3O", "space_group": "P2_1", "property": "band gap", "method": {"name": "HSE06, without phonons or spin–orbit coupling, but for the values that name the coupling", "program": "dft", "known_error": ""}, "notes": ["HSE06's band edges were sought on its k-mesh, at points where the ground state's bands lie at or near their edges, and where its own levels pointed to a narrower gap. So a place that symmetry doesn't fix is usually taken from those bands, and is only rough.", "Coordinates of k are in the reciprocal axes of the conventional cell."], "values": {"band_gap_eV": 2.92, "gap_type": "indirect", "valence_top_at": "zone-boundary point k = (0.5, 0, 0)", "conduction_bottom_at": "near k = (0.47, 0.34, −0.53)", "least_direct_gap_eV": 3.03, "least_direct_gap_at": "near k = (0.4, 0, −0.11)", "band_gap_with_spin_orbit_eV": 2.92}, "structure": {"cell": {"a": 9.495, "b": 5.297, "c": 10.812, "beta": 109.32}, "sites": [["C", "2a", 0.0156, 0, 0.2619], ["C", "2a", 0.0211, 0.8023, 0.179], ["C", "2a", 0.0914, 0.2726, 0.941], ["C", "2a", 0.1047, 0.6658, 0.7765], ["C", "2a", 0.2112, 0.4401, 0.9776], ["C", "2a", 0.2191, 0.6374, 0.8961], ["C", "2a", 0.3266, 0.5474, 0.5697], ["C", "2a", 0.3417, 0.3431, 0.655], ["C", "2a", 0.4064, 0.9713, 0.2252], ["C", "2a", 0.4242, 0.1724, 0.3109], ["C", "2a", 0.4444, 0.7135, 0.5869], ["C", "2a", 0.4757, 0.3054, 0.7576], ["H", "2a", 0.0849, 0.12, 1.0056], ["H", "2a", 0.1017, 0.0259, 0.3557], ["H", "2a", 0.1133, 0.67, 0.209], ["H", "2a", 0.1233, 0.2057, 0.5579], ["H", "2a", 0.2221, 0.5747, 0.4907], ["H", "2a", 0.299, 0.4171, 0.071], ["H", "2a", 0.312, 0.7677, 0.9233], ["H", "2a", 0.3014, 0.9441, 0.147], ["H", "2a", 0.435, 0.8729, 0.522], ["H", "2a", 0.4863, 0.1466, 0.823], ["O", "2a", 0.0004, 0.4022, 0.4167], ["N", "2a", 0.1095, 0.865, 0.6888], ["N", "2a", 0.2212, 0.18, 0.6346], ["N", "2a", 0.2276, 0.0023, 0.7212], ["F", "2a", 0.3087, 0.334, 0.2937]], "relaxed_in": "r²SCAN+rVV10", "starting_structure": "a measured one from the Crystallography Open Database"}, "ground_state": {"method": "r²SCAN+rVV10", "program": "dft", "energy_above_hull_meV_per_atom": 362, "band_gap_eV": 2.21, "magnetic_order": "none"}, "notes_on_the_results": {"notes": ["Spin–orbit coupling doesn't change the gap in r²SCAN on this structure, and so is taken not to change HSE06's."]}, "run_times": {"this_property": ["HSE06 single point with band energies (54 atoms, 30 k-points, bands at 8 k-points): 76 s on 32 vCPUs (Intel Xeon).", "r²SCAN single point, 2 runs (54 atoms): 9 s (24 k-points) and 17 s (80 k-points) on 16 vCPUs (AMD EPYC).", "r²SCAN single point with band energies, 3 runs (54 atoms, 24 k-points): from 16 s (bands at 26 k-points) to 24 s (bands at 74 k-points) on 16 vCPUs (AMD EPYC), summing to 57 s.", "r²SCAN+SOC single point with band energies (54 atoms, 24 k-points, with a search for the band edges over many further k-points): 1.7 min on 16 vCPUs (AMD EPYC).", "Together these used 90 vCPU-minutes.", "Of these, the runs added for a study of the band edges with spin–orbit coupling (methods run: r²SCAN, r²SCAN+SOC) used 50 vCPU-minutes.", "A calculation may also rest on runs that weren't added for it."]}}